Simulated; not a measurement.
{"formula": "Ba2Pt4GaSb3", "space_group": "P-4m2", "property": "Mössbauer parameters", "of": {"nucleus": "121Sb"}, "method": {"name": "r²SCAN", "program": "dft", "known_error": "In our tests its isomer shifts missed 16 measured ones by 0.5 mm/s on average, and its quadrupole couplings missed 83 measured ones of various elements, three of them Sb's, by 10% in the median."}, "notes": ["The parameters are for atoms at rest. Velocities are for the γ ray of 37.13 keV. The coupling is eQVzz, for the ground level's tabulated quadrupole moment Q of −543 mb (Stone, IAEA, INDC(NDS)-0833, 2021). A site's number counts its element's sites in the structure's order.", "The isomer shift is against InSb, from the density at the nucleus by a straight line that is fitted to the measured shifts of 16 sites. In our tests that line put InSb itself at +0.47 mm/s, and not at zero. How well it ranks similar crystals hasn't been tested.", "Spin–orbit coupling is left out, which can move the gradients at and beside Pt and Sb. In our tests it moved some heavy elements' by next to nothing, and Bi's in Bi₂Se₃ by over half."], "structure": {"cell": {"a": 4.706, "c": 10.607}, "sites": [["Ba", "2g", 0, 0.5, 0.2508], ["Pt", "1a", 0, 0, 0], ["Pt", "1b", 0.5, 0.5, 0], ["Pt", "2g", 0, 0.5, 0.6152], ["Ga", "1c", 0.5, 0.5, 0.5], ["Sb", "1d", 0, 0, 0.5], ["Sb", "2g", 0, 0.5, 0.8741]], "relaxed_in": "r²SCAN", "starting_structure": "a calculated one from the Alexandria database"}, "values": {"sites": {"Sb1": {"isomer_shift_mm_per_s": 1.3, "quadrupole_coupling_mm_per_s": 5.44, "Vzz_1e21_V_per_m2": -12.4, "asymmetry": 0, "Vzz_axis": "along c"}, "Sb2": {"isomer_shift_mm_per_s": 1.03, "quadrupole_coupling_mm_per_s": -1.84, "Vzz_1e21_V_per_m2": 4.19, "asymmetry": 0.72, "Vzz_axis": "along c (towards a neighbouring Pt)"}}, "mean_isomer_shift_mm_per_s": 1.12}, "ground_state": {"method": "r²SCAN", "program": "dft", "energy_above_hull_meV_per_atom": 25, "magnetic_order": "none"}, "notes_on_the_results": {"notes": ["By Löwdin's projections, Sb1's valence shell holds 1.50 s and 3.31 p electrons, of which the p orbital along the axis of Vzz holds 1.20 electrons, and the two across it 1.05 each on average; Sb2's valence shell holds 1.56 s and 3.39 p electrons, of which the p orbital along the axis of Vzz holds 1.11 electrons, and the two across it 1.14 each on average. These counts move charge from anions to cations, so they compare only between sites with like neighbours, and to about 0.03 electron. In our tests an imbalance of under 0.2 electron followed the gradient poorly. In a few test crystals an s electron was worth about −19 mm/s of shift, and a p electron +1."]}, "run_times": {"this_property": ["r²SCAN single point with electric field gradients (10 atoms, 1,620 k-points): 31 s on 16 vCPUs (AMD EPYC).", "r²SCAN single point with electric field gradients (10 atoms, 768 k-points): 56 s on 4 vCPUs (AMD EPYC).", "r²SCAN single point (10 atoms, 384 k-points): 71 s on 4 vCPUs (Intel Xeon).", "Together these used 17 vCPU-minutes."]}}